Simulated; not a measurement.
{"formula": "Mg2OSe", "space_group": "Pmmn", "property": "band gap under pressure", "method": {"name": "r²SCAN, from cells of slightly less and more volume with the shape and atoms relaxed, at 0 K", "program": "dft", "known_error": "In our tests of r²SCAN on nine mostly stiff crystals without moments, the gap's dE/d ln V was on average 1.0 eV from the measured one and its dE/dP 7 meV per GPa, though a soft crystal's error per GPa can be many times that."}, "notes": ["The remaining notes are on the crystal's structure and ground state.", "The gap in r²SCAN is typically 20 to 30% too narrow, by our tests."], "caution": "Some of these results are doubtful; see the notes after them.", "structure": {"origin_choice": 2, "cell": {"a": 3.684, "b": 4.047, "c": 8.092}, "sites": [["Mg", "2a", 0.25, 0.25, 0.1697], ["Mg", "2b", 0.25, 0.75, 0.4538], ["O", "2a", 0.25, 0.25, 0.4237], ["Se", "2a", 0.25, 0.25, 0.8339]], "relaxed_in": "r²SCAN", "starting_structure": "a calculated one from the Alexandria database"}, "values": {"gap_slope_with_pressure_meV_per_GPa": null, "gap_slope_with_log_volume_eV": null, "least_direct_gap_slope_with_log_volume_eV": null, "hydrostatic_bulk_modulus_GPa": 88.7}, "ground_state": {"method": "r²SCAN", "program": "dft", "energy_above_hull_meV_per_atom": 71, "band_gap_eV": 3.35, "magnetic_order": "none"}, "notes_on_the_results": {"notes": ["With 2% less and more volume (steps of 0.02 in ln V), and the shape and atoms relaxed, the pressure changes by +1.86 and −1.69 GPa, which is a bulk modulus of 88.7 GPa. Each 1% of volume changes a by 0.39%, b by 0.20% and c by 0.41%.", "The r²SCAN gap changes by +117 meV when squeezed and by −135 meV when stretched. Those make no single slope. The squeezed side alone gives a dE/d ln V of −5.85 eV and the stretched side −6.77, and neither counts as a result.", "The least direct gap changes by +117 meV when squeezed and by −136 meV when stretched. Those make no single slope. The squeezed side alone gives a dE/d ln V of −5.87 eV and the stretched side −6.79, and neither counts as a result."]}, "run_times": {"this_property": ["r²SCAN relaxation in a fixed cell, 6 runs (8 atoms, 320 k-points): from 6 s (1 step) to 11 s (5 steps) on 16 vCPUs (AMD EPYC), summing to 48 s.", "r²SCAN single point with band energies, 3 runs (8 atoms, bands at 56 k-points): from 8 s (80 k-points) to 10 s (72 k-points) on 4 vCPUs (AMD EPYC), summing to 27 s.", "Together these used 15 vCPU-minutes."]}}